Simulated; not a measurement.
{"material": "TiAl(101) on Pt-ended PtCoO₂(0001) (delafossite structure)", "family": "metal films on ceramics with which they would react", "design": {"metal": "TiAl(101)", "substrate": "PtCoO2(0001):Pt"}, "interface": "TiAl(101) on Pt-ended PtCoO₂(0001) (delafossite structure)", "metal_structure": "L1₀", "model": "A clean film on a clean face, at 0 K. It is strained to a common cell with at least six of its atoms to a layer, and never to a smaller one or a multiple of that, even where the two lattices match, so it usually meets the face at many different sites. The work of adhesion is the work to part them, or twice the metal's surface energy if that is less. The contact angle follows from it by the Young–Dupré equation.", "method": "r²SCAN+rVV10 with PAW at 450 eV, in the DFT code. The learned potential PET-MAD searched for the face's reconstruction and the film's placing, and DFT relaxed the lowest that it found, with the ceramic's lower half held and the film's outer layers rigid. There is no dipole correction. Each material's crystal and surface energy, and an insulator's band edges, were calculated once beforehand, and aren't among this design's timed runs.", "check_against_measurements": {"summary": "This method failed its check. On 45 pairs that would react, changes in the work of adhesion were 1.3 J/m² from those of liquid drops, mostly read at second hand, where 0.45 was allowed and predicting none gives 0.94. Under half of the large changes had the right sign. The drops' works were divided by 0.78, for temperature. A real drop lies on the products of its reaction, while this film lies on the unreacted crystal. The angle was not scored, and the height and any barrier are unchecked.", "properties": {}}, "warnings": ["This face's ending names its highest atoms, or an ionic crystal's highest cation, which needn't make up its whole outer plane.", "The film is perfectly ordered, and none of its elements is let gather at a face. Its contact angle is only formal."], "caution": "Some of these results are doubtful; see the notes after them.", "work_of_adhesion_J_per_m2": 4.09, "work_to_part_J_per_m2": 6.79, "work_to_part_before_sides_relax_J_per_m2": 7.23, "work_to_part_by_PET_MAD_J_per_m2": 5.82, "given_back_as_sides_relax_J_per_m2": {"film": 0.18, "ceramic": 0.25}, "contact_angle_degrees": 0, "metal_surface_energy_J_per_m2": 2.05, "ceramic_surface_energy_mean_of_both_faces_J_per_m2": 2.87, "first_layer_above_highest_ceramic_atom_angstrom": 2.0, "first_layer_to_nearest_ceramic_atom": {"Al–Pt": {"least_angstrom": 2.34, "mean_angstrom": 2.42, "film_atoms": 5, "film_atoms_near_the_least": 5, "near_means_within_angstrom": 0.35}, "Al–O": {"least_angstrom": 4.38, "mean_angstrom": 4.42, "film_atoms": 5, "film_atoms_near_the_least": 5, "near_means_within_angstrom": 0.35}, "Al–Co": {"least_angstrom": 5.18, "mean_angstrom": 5.32, "film_atoms": 5, "film_atoms_near_the_least": 5, "near_means_within_angstrom": 0.35}, "Ti–Pt": {"least_angstrom": 2.39, "mean_angstrom": 2.45, "film_atoms": 5, "film_atoms_near_the_least": 5, "near_means_within_angstrom": 0.35}, "Ti–O": {"least_angstrom": 4.22, "mean_angstrom": 4.35, "film_atoms": 5, "film_atoms_near_the_least": 5, "near_means_within_angstrom": 0.35}, "Ti–Co": {"least_angstrom": 5.11, "mean_angstrom": 5.26, "film_atoms": 5, "film_atoms_near_the_least": 5, "near_means_within_angstrom": 0.35}}, "in_the_top_angstrom_of_a_cell_of_the_bare_face": "1 Pt", "area_angstrom2": 68.4, "film_principal_strains": [0.0612, -0.0681], "angle_as_laid_between_film_shortest_in_plane_bond_and_face_shortest_repeat_degrees": 19.1, "k_mesh": [4, 3, 1], "crystals": ["PtCoO₂ is indexed in R-3m, with a = 2.811 Å, c = 17.763 Å, as DFT relaxed it. It started from the Materials Project's entry mp-19210, which PET-MAD relaxed first.", "TiAl is indexed in P4/mmm, with a = 2.806 Å, c = 4.057 Å, as DFT relaxed it. It started from the Materials Project's entry mp-1953, which PET-MAD relaxed first."], "structure_relaxed_by_PET_MAD": {"cell_angstrom": [[5.623, 4.869, 0.0], [-8.434, 4.869, 0.0], [0.0, 0.0, 29.982]], "elements": ["Pt", "Pt", "Pt", "Pt", "Pt", "Pt", "Pt", "Pt", "Pt", "Pt", "O", "O", "O", "O", "O", "O", "O", "O", "O", "O", "Co", "Co", "Co", "Co", "Co", "Co", "Co", "Co", "Co", "Co", "O", "O", "O", "O", "O", "O", "O", "O", "O", "O", "Pt", "Pt", "Pt", "Pt", "Pt", "Pt", "Pt", "Pt", "Pt", "Pt", "O", "O", "O", "O", "O", "O", "O", "O", "O", "O", "Co", "Co", "Co", "Co", "Co", "Co", "Co", "Co", "Co", "Co", "O", "O", "O", "O", "O", "O", "O", "O", "O", "O", "Ti", "Ti", "Ti", "Ti", "Ti", "Al", "Al", "Al", "Al", "Al", "Ti", "Ti", "Ti", "Ti", "Ti", "Al", "Al", "Al", "Al", "Al", "Ti", "Ti", "Ti", "Ti", "Ti", "Al", "Al", "Al", "Al", "Al", "Ti", "Ti", "Ti", "Ti", "Ti", "Al", "Al", "Al", "Al", "Al"], "positions_angstrom": [[-4.259, 4.554, 15.5], [-2.382, 6.416, 15.589], [-2.673, 1.246, 15.489], [-1.636, 3.874, 15.47], [0.402, 6.854, 15.494], [-0.104, 1.487, 15.479], [1.022, 4.171, 15.466], [-6.928, 4.109, 15.512], [-5.931, 6.73, 15.444], [4.398, 3.693, 15.501], [-4.217, 4.096, 13.309], [-2.781, 6.491, 13.314], [2.819, 6.466, 13.307], [-1.427, 4.037, 13.298], [0.025, 6.517, 13.321], [-0.008, 1.614, 13.289], [1.386, 4.064, 13.302], [-1.398, 8.94, 13.304], [-5.642, 6.52, 13.289], [4.228, 4.042, 13.302], [-5.624, 4.883, 12.341], [-4.21, 7.305, 12.347], [-4.21, 2.443, 12.354], [-2.809, 4.878, 12.341], [-1.393, 7.312, 12.353], [-1.414, 2.426, 12.338], [-0.005, 4.877, 12.353], [-8.434, 4.864, 12.34], [1.393, 2.442, 12.333], [2.81, 4.862, 12.348], [-5.613, 3.258, 11.381], [-4.215, 5.688, 11.376], [1.405, 5.686, 11.386], [-2.812, 3.249, 11.376], [-1.399, 5.69, 11.38], [-1.409, 0.802, 11.375], [-0.013, 3.257, 11.376], [-2.802, 8.109, 11.38], [-7.032, 5.686, 11.373], [2.812, 3.244, 11.376], [-5.623, 3.246, 9.377], [-4.217, 5.681, 9.377], [1.406, 5.681, 9.377], [-2.811, 3.246, 9.377], [-1.406, 5.681, 9.377], [-1.406, 0.812, 9.377], [0.0, 3.246, 9.377], [-2.811, 8.116, 9.377], [-7.028, 5.681, 9.377], [2.811, 3.246, 9.377], [0.003, 8.112, 7.394], [-4.214, 5.678, 7.394], [1.409, 5.678, 7.394], [-2.808, 3.243, 7.394], [-1.402, 5.678, 7.394], [4.22, 5.678, 7.394], [0.003, 3.243, 7.394], [-2.808, 8.112, 7.394], [-7.025, 5.678, 7.394], [2.815, 3.243, 7.394], [-4.213, 4.054, 6.388], [-2.807, 6.489, 6.388], [2.816, 6.489, 6.388], [-1.402, 4.054, 6.388], [0.004, 6.489, 6.388], [0.004, 1.619, 6.388], [1.41, 4.054, 6.388], [-1.402, 8.923, 6.388], [-5.619, 6.489, 6.388], [4.221, 4.054, 6.388], [-5.619, 4.865, 5.5], [-4.213, 7.3, 5.5], [1.41, 7.3, 5.5], [-2.807, 4.865, 5.5], [-1.402, 7.3, 5.5], [-1.402, 2.431, 5.5], [0.004, 4.865, 5.5], [-2.807, 9.735, 5.5], [1.41, 2.431, 5.5], [2.816, 4.865, 5.5], [-0.821, 2.731, 17.575], [-0.41, 5.533, 17.325], [-4.565, 6.644, 17.413], [0.276, 8.56, 17.59], [-4.218, 9.769, 17.557], [2.104, 6.625, 17.642], [-2.854, 4.531, 17.561], [-7.193, 5.731, 17.505], [-2.227, 7.823, 17.564], [1.794, 3.62, 17.633], [-3.696, 3.34, 19.883], [-3.122, 6.249, 19.866], [0.78, 2.336, 19.879], [-2.558, 9.191, 19.861], [1.331, 5.244, 19.856], [3.863, 6.26, 19.904], [-1.174, 4.312, 19.852], [-5.647, 5.321, 19.825], [-0.604, 7.199, 19.83], [-5.092, 8.194, 19.835], [-2.146, 2.973, 22.174], [-1.584, 5.895, 22.174], [-6.082, 6.869, 22.174], [-1.022, 8.816, 22.174], [2.914, 4.921, 22.174], [5.444, 5.895, 22.174], [0.384, 3.947, 22.174], [-4.115, 4.921, 22.174], [0.946, 6.868, 22.174], [-3.552, 7.842, 22.174], [-0.691, 2.658, 24.482], [-0.129, 5.58, 24.482], [-4.627, 6.553, 24.482], [0.434, 8.501, 24.482], [-4.064, 9.475, 24.482], [2.402, 6.553, 24.482], [-2.659, 4.606, 24.482], [-7.157, 5.58, 24.482], [-2.097, 7.527, 24.482], [1.839, 3.632, 24.482]]}, "structure_relaxed_by_DFT": {"cell_angstrom": [[5.623, 4.869, 0.0], [-8.434, 4.869, 0.0], [0.0, 0.0, 29.982]], "elements": ["Pt", "Pt", "Pt", "Pt", "Pt", "Pt", "Pt", "Pt", "Pt", "Pt", "O", "O", "O", "O", "O", "O", "O", "O", "O", "O", "Co", "Co", "Co", "Co", "Co", "Co", "Co", "Co", "Co", "Co", "O", "O", "O", "O", "O", "O", "O", "O", "O", "O", "Pt", "Pt", "Pt", "Pt", "Pt", "Pt", "Pt", "Pt", "Pt", "Pt", "O", "O", "O", "O", "O", "O", "O", "O", "O", "O", "Co", "Co", "Co", "Co", "Co", "Co", "Co", "Co", "Co", "Co", "O", "O", "O", "O", "O", "O", "O", "O", "O", "O", "Ti", "Ti", "Ti", "Ti", "Ti", "Al", "Al", "Al", "Al", "Al", "Ti", "Ti", "Ti", "Ti", "Ti", "Al", "Al", "Al", "Al", "Al", "Ti", "Ti", "Ti", "Ti", "Ti", "Al", "Al", "Al", "Al", "Al", "Ti", "Ti", "Ti", "Ti", "Ti", "Al", "Al", "Al", "Al", "Al"], "positions_angstrom": [[-4.266, 4.432, 15.465], [-2.54, 6.451, 15.548], [-2.669, 1.395, 15.468], [-1.549, 3.984, 15.464], [0.306, 6.76, 15.498], [-0.093, 1.492, 15.481], [1.135, 4.142, 15.466], [-6.969, 4.081, 15.488], [-5.91, 6.646, 15.412], [4.306, 3.746, 15.465], [-4.222, 4.085, 13.316], [-2.791, 6.493, 13.325], [2.816, 6.48, 13.316], [-1.42, 4.049, 13.32], [0.017, 6.514, 13.335], [-0.004, 1.623, 13.306], [1.399, 4.067, 13.303], [-1.403, 8.939, 13.306], [-5.635, 6.506, 13.289], [4.222, 4.054, 13.306], [-5.624, 4.877, 12.342], [-4.212, 7.306, 12.349], [-4.216, 2.442, 12.358], [-2.81, 4.877, 12.352], [-1.399, 7.31, 12.359], [-1.409, 2.434, 12.349], [-0.0, 4.878, 12.36], [-8.435, 4.87, 12.346], [1.398, 2.445, 12.339], [2.81, 4.872, 12.349], [-5.618, 3.25, 11.382], [-4.213, 5.687, 11.378], [1.402, 5.688, 11.384], [-2.814, 3.249, 11.381], [-1.403, 5.687, 11.386], [-1.408, 0.813, 11.378], [-0.01, 3.26, 11.379], [-2.805, 8.113, 11.381], [-7.033, 5.686, 11.374], [2.814, 3.248, 11.376], [-5.623, 3.246, 9.377], [-4.217, 5.681, 9.377], [1.406, 5.681, 9.377], [-2.811, 3.246, 9.377], [-1.406, 5.681, 9.377], [-1.406, 0.812, 9.377], [0.0, 3.246, 9.377], [-2.811, 8.116, 9.377], [-7.028, 5.681, 9.377], [2.811, 3.246, 9.377], [0.003, 8.112, 7.394], [-4.214, 5.678, 7.394], [1.409, 5.678, 7.394], [-2.808, 3.243, 7.394], [-1.402, 5.678, 7.394], [4.22, 5.678, 7.394], [0.003, 3.243, 7.394], [-2.808, 8.112, 7.394], [-7.025, 5.678, 7.394], [2.815, 3.243, 7.394], [-4.213, 4.054, 6.388], [-2.807, 6.489, 6.388], [2.816, 6.489, 6.388], [-1.402, 4.054, 6.388], [0.004, 6.489, 6.388], [0.004, 1.619, 6.388], [1.41, 4.054, 6.388], [-1.402, 8.923, 6.388], [-5.619, 6.489, 6.388], [4.221, 4.054, 6.388], [-5.619, 4.865, 5.5], [-4.213, 7.3, 5.5], [1.41, 7.3, 5.5], [-2.807, 4.865, 5.5], [-1.402, 7.3, 5.5], [-1.402, 2.431, 5.5], [0.004, 4.865, 5.5], [-2.807, 9.735, 5.5], [1.41, 2.431, 5.5], [2.816, 4.865, 5.5], [-0.891, 2.682, 17.578], [-0.436, 5.508, 17.41], [-4.605, 6.608, 17.421], [0.239, 8.539, 17.596], [-4.286, 9.718, 17.58], [2.058, 6.569, 17.634], [-2.893, 4.529, 17.515], [-7.239, 5.688, 17.503], [-2.256, 7.793, 17.543], [1.728, 3.57, 17.66], [-3.722, 3.329, 19.848], [-3.142, 6.222, 19.841], [0.731, 2.332, 19.881], [-2.602, 9.181, 19.83], [1.308, 5.228, 19.856], [3.825, 6.243, 19.878], [-1.206, 4.284, 19.842], [-5.685, 5.308, 19.786], [-0.632, 7.186, 19.796], [-5.125, 8.16, 19.8], [-2.132, 2.95, 22.134], [-1.57, 5.872, 22.134], [-6.068, 6.845, 22.134], [-1.007, 8.793, 22.134], [2.928, 4.898, 22.134], [5.459, 5.872, 22.134], [0.398, 3.924, 22.134], [-4.1, 4.898, 22.134], [0.96, 6.845, 22.134], [-3.538, 7.819, 22.134], [-0.676, 2.635, 24.442], [-0.114, 5.556, 24.442], [-4.612, 6.53, 24.442], [0.448, 8.478, 24.442], [-4.05, 9.452, 24.442], [2.416, 6.53, 24.442], [-2.644, 4.582, 24.442], [-7.142, 5.556, 24.442], [-2.082, 7.504, 24.442], [1.854, 3.608, 24.442]]}, "work_of_adhesion_is_capped": "The calculated work to part is larger than the metal's own work of cohesion, so the work of adhesion is the latter. The work to part is the interface's, and a margin of under about 0.1 J/m² doesn't settle which would break first.", "notes_on_the_results": {"known_limit": "There is no Hubbard U, and no spin unless the metal is a magnet, so the oxide's metal ions at the cut face may be poorly described. ", "warnings": ["By PET-MAD's energies of known phases, these two would react, by 1.17 eV an atom. This is their contact before any new phase has grown."]}, "run_times": ["search of a film's placings with PET-MAD (120 atoms): 70 s on 16 vCPUs (AMD EPYC).", "r²SCAN+rVV10 relaxation of a slab, 5 runs (40 to 120 atoms): 44 to 1,517 s each on 16 vCPUs (AMD EPYC, Intel Xeon)."]}